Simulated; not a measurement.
{"formula": "Na2Ti3O7", "space_group": "P2_1/m", "property": "relaxed structure and ground state", "method": {"name": "PBE", "program": "dft", "in_general": "The crystal is relaxed with density functional theory in a plane-wave PAW code, using PBE, a GGA functional, with spin. DFT starts from a learned potential's guess (PET-MAD or PET-OMat) where that lies near the starting structure, and from the starting structure too where the guess goes far. A few collinear magnetic orders are tried wherever a moment survives, and the relaxation keeps the starting symmetry unless such an order lowers it. All this is at 0 K, for perfectly ordered crystals, without zero-point energy, spin–orbit coupling, a Hubbard U or long-range dispersion forces."}, "values": {"volume_Å3_per_atom": 12.43, "density_g_per_cm3": 3.36, "formation_energy_eV_per_atom": -2.767, "band_gap_eV": 3.08, "least_direct_gap_eV": 3.1, "magnetic_order": "none"}, "structure": {"cell": {"a": 8.652, "b": 3.812, "c": 9.237, "beta": 101.69}, "sites": [["Na", "2e", 0.0002, 0.25, 0.1573], ["Na", "2e", 0.1809, 0.25, 0.5906], ["Ti", "2e", 0.532, 0.25, 0.2791], ["Ti", "2e", 0.6469, 0.25, 0.9843], ["Ti", "2e", 0.7473, 0.25, 0.6742], ["O", "2e", 0.3058, 0.25, 0.3183], ["O", "2e", 0.415, 0.25, 0.0441], ["O", "2e", 0.5138, 0.25, 0.7529], ["O", "2e", 0.6511, 0.25, 0.4606], ["O", "2e", 0.7183, 0.25, 0.186], ["O", "2e", 0.8234, 0.25, 0.9081], ["O", "2e", 0.942, 0.25, 0.654]], "relaxed_in": "PBE", "starting_structure": "a measured one from the Crystallography Open Database", "before_relaxation": {"space_group": "P2_1/m", "cell": {"a": 8.571, "b": 3.804, "c": 9.135, "beta": 101.57}, "sites": [["Na", "2e", 0.008, 0.25, 0.154], ["Na", "2e", 0.182, 0.25, 0.595], ["Ti", "2e", 0.5278, 0.25, 0.2806], ["Ti", "2e", 0.642, 0.25, 0.9811], ["Ti", "2e", 0.7467, 0.25, 0.673], ["O", "2e", 0.291, 0.25, 0.313], ["O", "2e", 0.405, 0.25, 0.031], ["O", "2e", 0.497, 0.25, 0.745], ["O", "2e", 0.64, 0.25, 0.473], ["O", "2e", 0.721, 0.25, 0.195], ["O", "2e", 0.814, 0.25, 0.885], ["O", "2e", 0.938, 0.25, 0.645]]}}, "measured": ["Measured at an unlisted temperature: a = 8.571 Å, b = 3.804 Å, c = 9.135 Å and β = 101.57° (Andersson and Wadsley, Acta Crystallographica 14, 1245, 1961; COD 2310331). The relaxed volume is 2.2% larger. In the measured cell, the relaxed fractional coordinates put every atom within 0.21 Å of its measured place."], "notes_on_the_results": {"notes": ["Relaxed Na₂Ti₃O₇: space group P2_1/m, 24 atoms in the primitive cell, 12.43 Å³ per atom, 3.36 g/cm³", "Neighbours: Na1 has 7 O at 2.49 to 2.76 Å. Na2 has 9 O (3 at 2.26 to 2.50 and 6 at 2.81 to 2.98 Å). Ti1 and Ti2 have 6 O at 1.78 to 2.21 Å [TiO₆ octahedron, uneven bonds, angles 78 to 105°]. Ti3 has 6 O (1 at 1.73 and 5 at 1.96 to 2.28 Å) [TiO₆ octahedron, uneven bonds, angles 76 to 104°]. O1 has 3 Ti (2 at 1.96 and 1 at 2.06 Å) and 2 Na at 2.76 and 2.93 Å. O2 has 4 Ti (2 at 1.98, 1 at 2.19 and 1 at 2.20 Å). O3 has 4 Ti (2 at 1.96, 1 at 2.21 and 1 at 2.28 Å, the nearest two 154° apart). O4 has 2 Ti at 1.78 and 1.98 Å (170° apart) and 2 Na at 2.50 Å. O5 has 2 Ti at 1.84 and 1.97 Å (108° apart) and 3 Na (1 at 2.51 and 2 at 2.81 Å). O6 has 2 Ti at 1.81 and 2.13 Å (106° apart) and 3 Na (1 at 2.49 and 2 at 2.59 Å). O7 has 1 Ti at 1.73 Å and 5 Na (1 at 2.26, 2 at 2.56 and 2 at 2.98 Å). The shortest Na–Ti distance is 3.07 Å, Ti–Ti 3.08 Å and Na–Na 3.47 Å.", "DFT ends in this structure both from the starting structure and from a learned potential's guess.", "Formation energy: −2.767 eV per atom, from bcc Na (space group Im-3m), hcp Ti (space group P6_3/mmc) and O₂ molecules.", "Magnetism: no moments survive from a start with parallel spins.", "Band gap (PBE): 3.08 eV, indirect, from Γ to the zone-boundary point k = (0, 0, 0.5). The least direct gap is 3.10 eV, at Γ. Here k is in the reciprocal axes of the conventional cell."]}, "run_times": {"this_calculation": ["The learned potential PET-MAD, first guess at the structure, which DFT may not use (24 atoms): 17 s on 4 vCPUs (Intel Xeon).", "PBE single point, 2 runs (24 atoms, 36 k-points, spin-polarised): 25 to 26 s each on 4 vCPUs (Intel Xeon).", "PBE single point (24 atoms, 140 k-points): 4 s on 16 vCPUs (AMD EPYC).", "PBE relaxation (24 atoms, 36 k-points, 9 steps): 29 s on 16 vCPUs (Intel Xeon).", "PBE relaxation (24 atoms, 30 k-points, 9 steps): 1.8 min on 4 vCPUs (AMD EPYC).", "PBE single point with band energies (24 atoms, 36 k-points, bands at 92 k-points): 23 s on 16 vCPUs (AMD EPYC).", "PBE single point with band energies (24 atoms, 36 k-points, bands at 36 k-points): 30 s on 4 vCPUs (AMD EPYC).", "Together these used 29 vCPU-minutes."]}}